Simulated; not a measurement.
{"formula": "V3MoCr2", "space_group": "P4/mmm", "property": "optical response and colour of a metal", "method": {"name": "r²SCAN", "program": "dft", "known_error": "In our tests on 21 metals, its reflectance near 633 nm missed the measured one by 4 percentage points in the median, but by 19 to 28 in copper, TiN and AuAl₂, and in an earlier test by 38 in VN."}, "notes": ["The spectrum is that of independent particles, without local fields or spin–orbit coupling. The free electrons' damping isn't calculated, but taken as 0.1 eV. The transitions between bands are smeared by 0.1 eV, and their lifetimes, which would smooth peaks and dips, are left out.", "A reflectance is a flat surface's at normal incidence, and the colour is that of its mirror reflection in daylight. They and ε are means over polarisations. The film is free-standing and has that mean ε, and the sunlight is AM1.5G. The sphere is far smaller than the wavelength, and a value for a range is a mean over photon energy.", "These are the figures of the magnetic order that is given, and can change much with that order. The plasma energy and colour can be far off if the moments are false.", "The lowest plasmon is taken as the first energy at which ε₁ rises through zero with an ε₂ under 2, or under 5 if that zero is sharp. The strongest peak of energy loss can lie far higher. Over 8 eV ε₁ often grazes zero, so the plasmon can be many eV wide, and another zero could have counted. Its energy hasn't been tested against measurement.", "The remaining notes are on the crystal's structure and ground state.", "r²SCAN puts the magnetic metals Cr, Fe and Co too low in energy beside many of their compounds, so one that has been made can seem unstable, most of all where that element is among its competing phases.", "r²SCAN can give a metal moments that are too large, or that the real one lacks, and can choose the wrong order."], "structure": {"cell": {"a": 2.984, "c": 8.957}, "sites": [["V", "1a", 0, 0, 0], ["V", "2g", 0, 0, 0.3261], ["Mo", "1d", 0.5, 0.5, 0.5], ["Cr", "2h", 0.5, 0.5, 0.1633]], "relaxed_in": "r²SCAN", "starting_structure": "a calculated one from the Alexandria database"}, "values": {"unscreened_plasma_energy_of_free_electrons_eV": 5.27, "least_unscreened_plasma_energy_over_polarisations_eV": 3.36, "polarisation_of_plasmon_and_onset": "across c", "lowest_plasmon_eV": 11.03, "interband_onset_eV": null, "reflectance_percent": {"450 nm": 58, "550 nm": 59, "633 nm": 58, "650 nm": 58}, "permittivity_at_633_nm": {"ε1": 6.4, "ε2": 31}, "interband_ε2": {"0.5 eV": 84, "0.75 eV": 38, "1 eV": 30, "1.25 eV": 25, "1.5 eV": 29, "2 eV": 31, "3 eV": 28, "5 eV": 11}, "colour_CIELAB": {"L*": 81, "a*": -1, "b*": 0, "C*": 1}, "sunlight_absorbed_by_an_opaque_piece_percent": 38, "daylight_through_a_10_nm_film_percent": 13, "width_of_hyperbolic_range_eV": 0.0, "absorption_of_a_small_sphere_in_water_um2_per_um3": {"400 to 700 nm": 8.3, "700 to 1350 nm": 4.4}, "mean_interband_ε2_from_800_to_2500_nm": 37}, "ground_state": {"method": "r²SCAN", "program": "dft", "energy_above_hull_meV_per_atom": 44, "magnetic_order": "antiferromagnetic"}, "notes_on_the_results": {"notes": ["The free electrons' plasma energy is 5.27 eV (6.0 across c and 3.4 along c). The plasmon is given for light polarised across c, where the crystal conducts best. That polarisation's ε₁ first rises through zero at 1.20 eV, but with an ε₂ of 25 that is too damped to count as a plasmon. The lowest zero that is sharp, or has little loss, is the plasmon at 11.03 eV.", "Up to 8 eV, the mean ε₂ of the transitions between bands has local peaks of 33 at 1.8 eV and 3.9 at 7.4 eV. For light polarised across c, the ε₂ of the transitions between bands is already over 1 at 0.3 eV, the lowest energy that is looked at, so no onset is given. A clear window, in which it stays under 1 just above the plasmon, is looked for only where the plasmon lies under 5 eV.", "At 633 nm, depending on the polarisation, it reflects 59% across c and 55% along c, a contrast of 4 points.", "The absorption of a small sphere of it in water has no strong, clear peak between 0.5 and 5 eV, but rises to 31 μm² per μm³ by 5 eV. The sphere's plasmon needs ε₁ near −3.5 and a small ε₂.", "From 3.01 eV to 3.25 eV, ε₁ is negative for one polarisation and positive for another, and that is the widest of several such stretches. But to count as hyperbolic it has to be larger in size than ε₂ in both, and no such range is 0.05 eV wide. Within that stretch it comes nearest at 3.12 eV, where ε is −1.8 + 28i across c and 1.2 + 27i along c."]}, "run_times": {"this_property": ["r²SCAN single point with independent-particle optics (12 atoms, 576 k-points, 288-point k-mesh for the optics, 195 bands, k·p interpolation between the k-points, spin-polarised): 89 s on 16 vCPUs (AMD EPYC)."]}}